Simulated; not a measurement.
{"formula": "CsNa2AuO2", "space_group": "Pnnm", "property": "orbital make-up of the electronic states", "method": {"name": "r²SCAN, with Löwdin's projections of the states", "program": "our DFT code", "known_error": "In our tests on 61 crystals, our DFT code and VASP agreed within 0.05 eV on a centre and 1 point on a share nine times in ten, but another choice of orbitals often changes a share by 10 to 60% of itself, and typically moves a centre by 0.1 eV, or by 0.3 for an early metal's d and 0.7 for a metal's p."}, "notes": ["Our DFT code projects the states on free atoms' orbitals, made orthogonal by Löwdin's method, and our own script averages over energy, so counts and shares are approximate.", "A shell's centre is the mean energy of the middle 80% of its filled states, over all its element's atoms, and its marks are the means around their 10% and 90% points. Its count includes its share of the bonds, so a formally empty shell has one too.", "What a shell has below the lowest energy that is counted, as in the 2s bands of N, O and F, is left out, so its count can be short.", "Energies are from the valence-band top, and states are counted down to −12 eV, or −17 for Cs 5p. A shell may have gaps between its marks, so its centre is a mean and needn't be a level. Weight in a distant band can pull a mark far out, and the centre too.", "The shares of the highest filled and the lowest empty state are means over any states that are degenerate with them. Those within 0.3 eV can differ, since a flatter band nearby can outweigh that state.", "The empty d shell of Cs isn't projected on, so the other atoms' shares take in part of that weight.", "These states are calculated without spin–orbit coupling, which would split Au 5d and Cs 5p.", "The remaining notes are on the crystal's structure and ground state.", "In our tests on compounds of Rh, Ir, Pd, Pt or Au with oxygen or a halogen, the gap in r²SCAN was typically 30 to 50% narrower than HSE06's, which may itself be too wide.", "With spin–orbit coupling a gap in r²SCAN is usually too narrow, so it needn't be nearer the real one than the gap without."], "caution": "Some of these results are doubtful; see the notes after them.", "values": {"filled_shells": {"Cs 5p": {"electrons_per_atom": 5.9, "centre_eV": -8.45, "lower_mark_eV": -8.7, "upper_mark_eV": -7.9}, "Au 5d": {"electrons_per_atom": 9.4, "centre_eV": -3.31, "lower_mark_eV": -4.5, "upper_mark_eV": -1.1}, "O 2p": {"electrons_per_atom": 5.2, "centre_eV": -1.72, "lower_mark_eV": -4.5, "upper_mark_eV": -0.1}}, "shares_within_0.3_eV_of_the_valence_band_top_percent": {"O 2p": 71, "Au 5d": 25, "the rest": 4}, "shares_within_0.3_eV_of_the_conduction_band_bottom_percent": {"O 2p": 10, "Au 5d": 1, "the rest": 89}, "shares_of_the_highest_filled_state_percent": {"O 2p": 74, "Au 5d": 23, "the rest": 3}, "shares_of_the_lowest_empty_state_percent": {"O 2p": 12, "the rest": 88}}, "structure": {"cell": {"a": 5.838, "b": 9.883, "c": 4.143}, "sites": [["Cs", "2a", 0, 0, 0], ["Na", "4g", 0.4665, 0.2217, 0], ["Au", "2c", 0, 0.5, 0], ["O", "4g", 0.1937, 0.6686, 0]], "relaxed_in": "r²SCAN", "starting_structure": "a calculated one, made by putting other elements into a structure from the Materials Project or the Crystallography Open Database and relaxing it with the learned potential PET-OMat"}, "ground_state": {"method": "r²SCAN", "program": "our DFT code", "energy_above_hull_meV_per_atom": 0, "magnetic_order": "none"}, "notes_on_the_results": {"notes": ["The highest energy at which Cs 5p holds most of the states is −8.01 eV, and the next band begins 3.00 eV above that.", "The rest of the states lies in shells that aren't named, such as most elements' outer s, or in no orbital, as between the atoms. At the conduction-band bottom it is so large that the named shells are a poor description. Most metals' empty p shells aren't projected on, so their neighbours' counts and shares take in part of that weight."]}, "run_times": {"this_property": ["Our DFT code, r²SCAN single point with density of states (12 atoms, 90 k-points, 840-point k-mesh for the density of states): 34 s on 16 vCPUs (Intel Xeon)."]}}